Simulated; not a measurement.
{"formula": "Fe4Pt5Zn", "space_group": "P4/mmm", "property": "electric field gradients and quadrupole couplings", "method": {"name": "r²SCAN", "program": "dft", "known_error": "These runs use the DFT code's usual PAW data, as the ground state did."}, "notes": ["The gradients are for atoms at rest. Vzz is the tensor's principal value of largest size. A coupling is the size of eQVzz/h, for the isotope's tabulated quadrupole moment Q (Stone, IAEA, INDC(NDS)-0833, 2021). A site's number counts its element's sites in the structure's order.", "Spin–orbit coupling is left out, which can move the gradients at and beside Pt. In our tests it moved some heavy elements' by next to nothing, and Bi's in Bi₂Se₃ by over half.", "The gradients are those of the magnetic state, whose order, uneven filling of the orbitals or slight distortion can give a site a gradient or an asymmetry that the structure's symmetry forbids. Where it makes a site's atoms differ, the largest is given. An NQR line leaves out the hyperfine field of that order, which would split it.", "The remaining notes are on the crystal's structure and ground state.", "r²SCAN puts the magnetic metals Cr, Fe and Co too low in energy beside many of their compounds, so one that has been made can seem unstable, most of all where that element is among its competing phases.", "r²SCAN can give a metal moments that are too large, or that the real one lacks, and can choose the wrong order."], "caution": "Some of these results are doubtful; see the notes after them.", "structure": {"cell": {"a": 2.756, "c": 18.362}, "sites": [["Fe", "2g", 0, 0, 0.1004], ["Fe", "2g", 0, 0, 0.301], ["Pt", "1c", 0.5, 0.5, 0], ["Pt", "2h", 0.5, 0.5, 0.2008], ["Pt", "2h", 0.5, 0.5, 0.4003], ["Zn", "1b", 0, 0, 0.5]], "relaxed_in": "r²SCAN", "starting_structure": "a calculated one from the Alexandria database"}, "values": {"sites": {"Fe1": {"Vzz_1e21_V_per_m2": 2.52, "asymmetry": 0.0}, "Fe2": {"Vzz_1e21_V_per_m2": 2.75, "asymmetry": 0.0}, "Pt1": {"Vzz_1e21_V_per_m2": 7.38, "asymmetry": 0.0, "Vzz_axis": "along c"}, "Pt2": {"Vzz_1e21_V_per_m2": 6.5, "asymmetry": 0.0, "Vzz_axis": "along c"}, "Pt3": {"Vzz_1e21_V_per_m2": 17.6, "asymmetry": 0.0, "Vzz_axis": "along c"}, "Zn": {"Vzz_1e21_V_per_m2": -2.16, "asymmetry": 0.0, "isotope": "67Zn", "quadrupole_coupling_size_MHz": 6.36, "highest_NQR_line_MHz": 1.91}}}, "ground_state": {"method": "r²SCAN", "program": "dft", "energy_above_hull_meV_per_atom": 4, "magnetic_order": "ferromagnetic"}, "notes_on_the_results": {"notes": ["By Löwdin's projections in the DFT code, Pt1's d orbitals hold 9.06 electrons, and dxy + dx²−y² − (dxz + dyz)/2 − dz² is −0.05, with z along the axis of Vzz; Pt2's d orbitals hold 9.06 electrons, and dxy + dx²−y² − (dxz + dyz)/2 − dz² is −0.05, with z along the axis of Vzz; Pt3's d orbitals hold 9.17 electrons, and dxy + dx²−y² − (dxz + dyz)/2 − dz² is −0.07, with z along the axis of Vzz. These counts move charge from anions to cations, so they compare only between sites with like neighbours, and to about 0.03 electron. A positive imbalance makes Vzz more positive, but uneven p orbitals, which aren't counted, often outweigh it.", "The gradient at Pt1, Pt2 and Pt3 is what is left of large parts that cancel.", "At Fe1, Fe2 and Zn, a coarser mesh of k-points may change the gradient by up to a quarter, or by 0.04 × 10²¹ V/m² where it is small.", "We haven't compared a gradient at Pt1, Pt2 and Pt3 with measurement, so the known error doesn't cover it."]}, "run_times": {"this_property": ["r²SCAN single point with electric field gradients (10 atoms, 2,700 k-points, spin-polarised): 44 s on 16 vCPUs (Intel Xeon).", "r²SCAN single point with electric field gradients on a coarser k-mesh as a check (10 atoms, 1,352 k-points, spin-polarised): 2.2 min on 4 vCPUs (Intel Xeon).", "r²SCAN single point (10 atoms, 676 k-points, spin-polarised): 28 s on 16 vCPUs (AMD EPYC).", "Together these used 28 vCPU-minutes."]}}